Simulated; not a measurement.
{"formula": "Ba2CeThO6", "space_group": "P2_1/c", "property": "orbital make-up of the electronic states", "method": {"name": "r²SCAN, with Löwdin's projections of the states", "program": "our DFT code", "known_error": "In our tests on 61 crystals, our DFT code and VASP agreed within 0.05 eV on a centre and 1 point on a share nine times in ten, but another choice of orbitals often changes a share by 10 to 60% of itself, and typically moves a centre by 0.1 eV, or by 0.3 for an early metal's d and 0.7 for a metal's p."}, "notes": ["Our DFT code projects the states on free atoms' orbitals, made orthogonal by Löwdin's method, and our own script averages over energy, so counts and shares are approximate.", "A shell's centre is the mean energy of the middle 80% of its filled states, over all its element's atoms, and its marks are the means around their 10% and 90% points. Its count includes its share of the bonds, so a formally empty shell has one too.", "What a shell has below the lowest energy that is counted, as in the 2s bands of N, O and F, is left out, so its count can be short.", "Energies are from the valence-band top, and states are counted down to −12 eV, or −17 for Ba 5p. A shell may have gaps between its marks, so its centre is a mean and needn't be a level. Weight in a distant band can pull a mark far out, and the centre too.", "The shares of the highest filled and the lowest empty state are means over any states that are degenerate with them. Those within 0.3 eV can differ, since a flatter band nearby can outweigh that state.", "In reality the 5f states of Th are much changed by spin–orbit coupling and by correlation, which are left out, so their figures are only a rough guide.", "The rest of the states lies in shells that aren't named, such as most elements' outer s, or in no orbital, as between the atoms. Most metals' empty p shells aren't projected on, so their neighbours' counts and shares take in part of that weight.", "The empty d shell of Ba is projected on for the shares, and not for the counts.", "The d shells of Ba, Ce and Th are wide enough to take in part of the neighbours' states, so their weight in the filled states can be too high.", "The f shell of Th is empty in the free atom, so its count is mixed in from other states, and its weight in the filled states depends much on the projection.", "The remaining notes are on the crystal's structure and ground state.", "The gap in r²SCAN is typically 20 to 30% too narrow, by our tests.", "With spin–orbit coupling a gap in r²SCAN is usually too narrow, so it needn't be nearer the real one than the gap without."], "values": {"filled_shells": {"Ba 5p": {"electrons_per_atom": 5.9, "centre_eV": -10.87, "lower_mark_eV": -11.0, "upper_mark_eV": -10.3}, "Ce 5d": {"electrons_per_atom": 1.5, "centre_eV": -2.27, "lower_mark_eV": -4.0, "upper_mark_eV": -1.3}, "Ce 4f": {"electrons_per_atom": 0.9, "centre_eV": -0.99, "lower_mark_eV": -2.0, "upper_mark_eV": -0.2}, "Th 6d": {"electrons_per_atom": 1.5, "centre_eV": -2.25, "lower_mark_eV": -4.4, "upper_mark_eV": -1.4}, "Th 5f": {"electrons_per_atom": 0.7, "centre_eV": -1.2, "lower_mark_eV": -2.2, "upper_mark_eV": -0.3}, "O 2p": {"electrons_per_atom": 4.9, "centre_eV": -1.45, "lower_mark_eV": -2.6, "upper_mark_eV": -0.5}}, "shares_within_0.3_eV_of_the_valence_band_top_percent": {"O 2p": 76, "Ce 4f": 8, "Th 5f": 4, "Ba 5d": 2, "the rest": 9}, "shares_within_0.3_eV_of_the_conduction_band_bottom_percent": {"Ce 4f": 97, "O 2p": 1}, "shares_of_the_highest_filled_state_percent": {"O 2p": 79, "Ce 4f": 5, "Th 5f": 2, "Ba 5d": 2, "the rest": 12}, "shares_of_the_lowest_empty_state_percent": {"Ce 4f": 99, "Ba 5d": 1}}, "structure": {"cell": {"a": 6.3, "b": 6.319, "c": 10.894, "beta": 125.22}, "sites": [["Ba", "4e", 0.2413, 0.0275, 0.7498], ["Ce", "2a", 0, 0, 0], ["Th", "2d", 0.5, 0, 0.5], ["O", "4e", 0.1664, 0.2183, 0.4533], ["O", "4e", 0.2341, 0.7131, 0.4535], ["O", "4e", 0.3332, 0.0233, 0.2469]], "relaxed_in": "r²SCAN", "starting_structure": "a calculated one from the Alexandria database"}, "ground_state": {"method": "r²SCAN", "program": "our DFT code", "energy_above_hull_meV_per_atom": 8, "magnetic_order": "none"}, "notes_on_the_results": {"notes": ["The highest energy at which Ba 5p holds most of the states is −10.63 eV, and the next band begins 7.45 eV above that.", "These states are calculated without spin–orbit coupling, which would split Ba 5p, Ce 4f, Th 5f and Th 6d."]}, "run_times": {"this_property": ["Our DFT code, r²SCAN single point with density of states, 2 runs (20 atoms, 48 k-points, 567-point k-mesh for the density of states): 37 to 38 s each on 16 vCPUs (AMD EPYC).", "Of these, the runs added for the analysis of the shells (methods run: r²SCAN) used 9.9 vCPU-minutes.", "Of these, the runs added for the analysis of the band edges (methods run: r²SCAN) used 10 vCPU-minutes.", "A calculation may also rest on runs that weren't added for it."]}}